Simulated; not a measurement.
{"formula": "NaCaSiO3(OH)", "space_group": "P2_1", "property": "spin–orbit splittings at the band edges", "method": {"name": "r²SCAN with spin–orbit coupling", "program": "dft", "known_error": "In our tests on 11 semiconductors with no atom heavier than tellurium, r²SCAN's split-off energies were typically 5% under the measured ones (in Carrier and Wei, arXiv:cond-mat/0403409), while its gaps are usually too narrow, and its spin splittings have had only one test against measurement (Sakano et al., arXiv:1205.3005)."}, "notes": ["The bands, and so the gap, were made self-consistent with spin–orbit coupling, with no atom moved.", "The remaining notes are on the crystal's structure and ground state.", "The gap in r²SCAN is typically 20 to 30% too narrow, by our tests."], "structure": {"cell": {"a": 5.4, "b": 7.033, "c": 5.453, "beta": 116.46}, "sites": [["Na", "2a", 0.1376, 0, 0.2572], ["Ca", "2a", 0.504, 0.2516, -0.007], ["H", "2a", 0.4603, 0.268, 0.4639], ["Si", "2a", 0.1566, 0.5116, 0.3737], ["O", "2a", 0.1755, 0.0024, 0.802], ["O", "2a", 0.2651, 0.5047, 0.7032], ["O", "2a", 0.2885, 0.6928, 0.2884], ["O", "2a", 0.2888, 0.315, 0.2948]], "relaxed_in": "r²SCAN", "starting_structure": "a measured one from the Crystallography Open Database"}, "values": {"r²SCAN_gap_without_the_coupling_eV": 5.24, "r²SCAN_gap_with_the_coupling_eV": 5.24, "valence_top_at": "Γ", "conduction_bottom_at": "Γ", "valence_spin_splitting_meV": 1, "valence_spin_splitting_coefficient_α_eV_Å": "under 0.05", "conduction_spin_splitting_meV": 0, "conduction_spin_splitting_coefficient_α_eV_Å": "under 0.05"}, "ground_state": {"method": "r²SCAN", "program": "dft", "energy_above_hull_meV_per_atom": 0, "magnetic_order": "none"}, "notes_on_the_results": {"notes": ["Without the coupling, neither edge is a threefold level that lies clear of the other bands, so no split-off energy is given.", "Spins at the valence edge: the band's two branches lie 1.1 meV apart. The edge lies 0.061 Å⁻¹ from Γ, where time reversal makes them meet, and under 1 meV higher than the band there. Near Γ they have no splitting that is linear in k, or one with a coefficient under 0.05 eV Å. The fit gives about 0.010, which is too small to be resolved here.", "Spins at the conduction edge: the band's two branches lie within 1 meV of each other. Near Γ they have no splitting that is linear in k, or one with a coefficient under 0.05 eV Å."]}, "run_times": {"this_property": ["r²SCAN+SOC single point with band energies (16 atoms, 48 k-points, with a search for the band edges over many further k-points): 37 s on 16 vCPUs (AMD EPYC)."]}}